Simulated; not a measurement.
{"formula": "Y2NiPtO6", "space_group": "P2_1/c", "property": "effective masses", "method": {"name": "r²SCAN+U without spin–orbit coupling or phonons, as the bare bands' conductivity masses, averaged over each edge's carriers at 300 K", "program": "The DFT code and BoltzTraP2 26.3.1", "known_error": "We have no test on magnets, whose masses depend strongly on the functional and the U."}, "notes": ["A carrier's mass is the harmonic mean over directions.", "The distance to the next band is the least at one k-point, among the states within 0.1 eV of the edge.", "A density-of-states mass is that of one band with both spins which would hold as many carriers.", "Spin–orbit coupling on its heavy atoms can change the masses markedly.", "The moments are held in their order, which a real crystal may have lost at 300 K. Another order, even of nearly the same energy, can halve or double a heavy mass.", "These masses can depend strongly on the U, and with the same U two codes differed by a quarter in one of our tests. Real carriers in such a crystal may hop as small polarons, which are left out.", "The remaining notes are on the crystal's structure and ground state.", "In our tests on oxides of divalent Mn or Ni, the gap in r²SCAN with a U was mostly too narrow, by up to 1.8 eV.", "r²SCAN+U can choose the wrong magnetic order, or give one to a crystal that really has none."], "values": {"electron_mass_mₑ": 2.9, "electron_masses_by_direction_mₑ": {"along a": 1.9, "along b": 2.0, "normal to the ab plane": 40}, "electron_density_of_states_mass_mₑ": 3.9, "effective_density_of_conduction_states_at_300_K_per_cm3": 1.9e+20, "conduction_bottom_at": "Γ", "distance_to_the_next_conduction_band_of_its_spin_eV": 0.0, "distance_to_the_conduction_bottom_of_the_other_spin_eV": 0.1, "hole_mass_mₑ": 2.0, "hole_masses_by_direction_mₑ": {"at 26° from the normal to the bc plane": 1.5, "along b": 1.8, "at 7° from [10−1]": 3.4}, "hole_density_of_states_mass_mₑ": 1.4, "effective_density_of_valence_states_at_300_K_per_cm3": 3.9e+19, "valence_top_at": "Γ", "distance_to_the_next_valence_band_of_its_spin_eV": 0.0, "distance_to_the_valence_top_of_the_other_spin_eV": 0.19}, "structure": {"cell": {"a": 5.278, "b": 5.7, "c": 9.252, "beta": 124.73}, "sites": [["Y", "4e", 0.2736, 0.078, 0.7495], ["Ni", "2a", 0, 0, 0], ["Pt", "2d", 0.5, 0, 0.5], ["O", "4e", 0.1276, 0.047, 0.2513], ["O", "4e", 0.2456, 0.6907, 0.0594], ["O", "4e", 0.3799, 0.1956, 0.0607]], "relaxed_in": "r²SCAN+U (U = 2.4 eV on Ni)", "starting_structure": "a calculated one from the Alexandria database"}, "ground_state": {"method": "r²SCAN+U", "program": "dft", "energy_above_hull_meV_per_atom": 23, "magnetic_order": "ferromagnetic"}, "run_times": {"this_property": ["r²SCAN+U single point with band energies, 5 runs (20 atoms, 192 k-points, spin-polarised): from 48 s (bands at 264 k-points) to 70 s (bands at 320 k-points) on 16 vCPUs (AMD EPYC), summing to 4.8 min.", "BoltzTraP2, band interpolation and Boltzmann transport (20 atoms, 12 bands, 597 irreducible k-points): 11 s on 4 vCPUs (AMD EPYC).", "Together these used 78 vCPU-minutes."]}}